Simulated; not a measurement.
{"formula": "Cd3ZnS4", "space_group": "P-43m", "property": "piezoelectric response", "method": {"name": "r²SCAN, from the Berry phases and stresses of strained cells, the Born charges and the vibrations at Γ, at 0 K", "program": "dft", "known_error": "In our tests of r²SCAN on three crystals like wurtzite, d₃₃ was 2 to 20% from the measured one, and a soft crystal's coefficients, or those whose electrons' and atoms' parts largely cancel, can be much further off."}, "notes": ["The coefficients are the independent ones of one domain, in Voigt's notation, with x along a and y in the plane of a and b. e is for a held strain, and d for a free crystal.", "The remaining notes are on the crystal's structure and ground state.", "The gap in r²SCAN is typically 20 to 30% too narrow, by our tests."], "structure": {"cell": {"a": 5.753}, "sites": [["Cd", "3c", 0, 0.5, 0.5], ["Zn", "1a", 0, 0, 0], ["S", "4e", 0.2365, 0.2365, 0.2365]], "relaxed_in": "r²SCAN", "starting_structure": "a calculated one from the Materials Project"}, "values": {"largest_longitudinal_e_C_per_m2": 0.31, "largest_longitudinal_d_pC_per_N": 5.2, "largest_shear_d_pC_per_N": 8.9, "size_of_hydrostatic_d_pC_per_N": 0.0, "largest_longitudinal_g_mV_m_per_N": 62.5, "largest_thickness_coupling_k2_percent": 1.1, "largest_shear_thickness_coupling_k2_percent": 2.9, "largest_clamped_film_e31f_C_per_m2": 0.29, "largest_harvesting_figure_GPa": 1.0, "e_C_per_m2": {"e14": 0.27}, "d_pC_per_N": {"d14": 8.9}, "elastic_constants_GPa": {"C11": 80.1, "C12": 56.9, "C44": 29.7}}, "ground_state": {"method": "r²SCAN", "program": "dft", "energy_above_hull_meV_per_atom": 13, "magnetic_order": "none"}, "notes_on_the_results": {"notes": ["The longitudinal e is largest in size along [111], at +0.31 C/m². Of that, −0.73 comes from the electrons with the atoms held, and +1.04 from the atoms' shifts, to which the vibration at 237 cm⁻¹ (75% S and 16% Cd, by kinetic energy) gives +0.97.", "A plate's most nearly longitudinal thickness vibration has a coupling k² of up to 1.1%, with the plate's normal along [111]. Along it, the static permittivity with the cell held is 9.1, and the stiffness against stretching is 104 GPa. A shear thickness vibration's k² is up to 2.9%, with the normal along [110]. Its motion is along (x, y, z) = (0.00, 0.00, 1.00), with an e of 0.27 C/m² in size and a stiffness at zero field of 29.7 GPa. The static permittivity along that normal is 9.1.", "In a film that its substrate holds in the plane, the transverse coefficient e₃₁,f, which is the charge on its faces for a stretch in the plane, is up to 0.29 C/m² in size, with the film's normal along [111]. With that normal, e₃₁,f is −0.29 C/m² for any stretch in the plane. Of the −0.29, +0.68 comes from the electrons with the atoms held, and −0.97 from the atoms' shifts, to which the vibration at 237 cm⁻¹ (75% S and 16% Cd, by kinetic energy) gives −0.90. The harvesting figure e₃₁,f²/ε is up to 1.0 GPa, with the normal along [111], where the film's relative permittivity is 9.2.", "In size, the largest longitudinal d is 5.2 pC/N, along [111]. The largest voltage coefficient g of a plate with electrodes on its faces, which is d over the free crystal's permittivity, both along its normal, is 62.5 mV m/N, along [111]. The largest shear coefficient of any cut is 8.9 pC/N in size, with the field along [001], and the shear in the plane normal to the field. The crystal isn't polar, so an equal pressure on all sides gives no polarisation."]}, "run_times": {"this_property": ["r²SCAN DFPT Γ-point phonons, permittivity and Born charges with their ground state (8 atoms, 5×5×5 k-mesh, further k-points of its own for the field's response): 21 s on 16 vCPUs (AMD EPYC).", "r²SCAN single point with Berry-phase polarisation, 3 runs (8 atoms, 6×6×6 k-mesh): 19 to 37 s each on 4 vCPUs (AMD EPYC), summing to 92 s.", "Together these used 12 vCPU-minutes."]}}